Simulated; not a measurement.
{"formula": "La3RhSi3", "space_group": "C2/m", "property": "Bader charges", "method": {"name": "r²SCAN, with Bader's analysis of the density", "program": "our DFT code", "known_error": "In our tests on over 100 crystals, our DFT code's and VASP's mean charges of an element differed by 0.01 e in the median, and by about 0.3 e at most, in perchlorates, where our DFT code's match a calculation with all the electrons."}, "notes": ["Sites are numbered by element in the order of the structure's list, and are given only where an element's atoms differ by 0.05 e or more.", "A Bader charge is not an oxidation state: in a salt it's usually smaller, and in an alloy it also counts how the atoms share the space.", "Our own script averages the atoms' charges, and gives any maximum of the density on a bond between two like atoms of a non-metal or metalloid to those atoms.", "Electrons between the atoms, as in an electride, count as an atom's unless the density has a maximum there.", "The remaining notes are on the crystal's structure and ground state.", "r²SCAN can give a metal moments that are too large, or that the real one lacks, and can choose the wrong order."], "values": {"mean_charges_e": {"La": 1.25, "Rh": -1.13, "Si": -0.87}, "charges_of_unlike_sites_e": {"La1": 1.39, "La2": 1.14, "La3": 1.21, "Si1": -0.26, "Si2": -1.23, "Si3": -1.14}, "mean_basin_volumes_Å3": {"La": 24.6, "Rh": 21.6, "Si": 23.6}}, "structure": {"cell": {"a": 11.589, "b": 4.357, "c": 14.115, "beta": 111.16}, "sites": [["La", "4i", 0.0198, 0, 0.382], ["La", "4i", 0.1062, 0, 0.9201], ["La", "4i", 0.2444, 0, 0.2249], ["Rh", "4i", 0.2624, 0, 0.5821], ["Si", "4i", 0.3415, 0, 0.4495], ["Si", "4i", 0.4032, 0, 0.9245], ["Si", "4i", 0.4414, 0, 0.7586]], "relaxed_in": "r²SCAN", "starting_structure": "a calculated one from the Open Quantum Materials Database"}, "ground_state": {"method": "r²SCAN", "program": "our DFT code", "energy_above_hull_meV_per_atom": 47, "magnetic_order": "antiferromagnetic"}, "run_times": {"this_property": ["Our DFT code, r²SCAN single point with Bader charges (28 atoms, 144 k-points, spin-polarised): 1.8 min on 16 vCPUs (AMD EPYC)."]}}